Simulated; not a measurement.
{"series": "SiCH3* → CH3* + Si* on CoSi₂(111)", "what_changes": "the layer that covers the face", "about": "These values are gathered from the members' own records, and the series may have further members that aren't given here. A pair of members is compared in the methods that have both. The methods disagree on it if two put it in opposite orders, each by more than any stated margin, and it's otherwise too close to tell if one is within that margin. Signs are counted likewise. A percentage is null where the mean size is within the margin. Agreement between methods doesn't show that they're right.", "quantities": [{"quantity": "the top above the reactants, in eV", "methods_and_checks": ["Plane-wave PAW DFT. rev-vdW-DF2 made the structures and vibrations, from starts that learned potentials proposed, and r²SCAN+rVV10, optB88-vdW and RPBE are single points on those structures. optB88-vdW is close kin to rev-vdW-DF2, so their agreement shows little. RPBE has no dispersion, so it binds large fragments too weakly, to the slab and to each other. A star marks what is adsorbed. Energies are electronic, with no zero-point energy unless they say so. PET-MAD ran with D3 dispersion. A covered cell keeps its whole layer, and no barrier to getting through that is counted. Against 15 barriers of small molecules on Ru, Rh, Ir and NiAl, derived from measurements (three are those of functionals that match molecular beams, one of them RPBE), the mean absolute error was 0.41 eV (46% of the mean size) in rev-vdW-DF2, 0.50 (55%) in r²SCAN+rVV10, 0.35 (39%) in optB88-vdW and 0.16 (18%) in RPBE. On average rev-vdW-DF2 put the 7 from the gas 0.56 eV (77%) too low, the 5 splittings on the surface 0.29 eV (31%) too low and the 3 recombinations 0.28 eV (22%) too high. In rev-vdW-DF2, 29 differences between them of over 0.2 eV (0.87 on average) were 58% off, and 86% had the right sign. So rev-vdW-DF2 missed our pass mark (0.2 eV and 25%, with differences under 50% off and 85% right in sign). RPBE met it. Trends between faces are barely tested. No measured case had a halogen, a precursor or a large ligand, or was on Mo or a silicide. That check is of clean faces. Among spectators only two values were checked, water's binding among O on Ru and CO's barrier to burning among O on Rh (with 0.44 of a layer, against the measured 0.5), and the mean absolute error was 0.18 eV (20% of the mean size) in rev-vdW-DF2, 0.33 (37%) in r²SCAN+rVV10, 0.18 (21%) in optB88-vdW and 0.27 (30%) in RPBE. These are too few for a pass."], "members": [{"member": "none", "rev-vdW-DF2": 1.54, "r²SCAN+rVV10": 1.85, "optB88-vdW": 1.44, "RPBE": 1.77}, {"member": "Si*, 18 in the cell, or 16.1 a nm²", "rev-vdW-DF2": 1.84, "r²SCAN+rVV10": 2.06, "optB88-vdW": 1.86, "RPBE": 2.08}], "agreement": {"margin": 0.05, "all methods but RPBE": {"on_each_member's_sign": {"agree": 2, "disagree": 0}, "on_each_pair's_order": {"agree": 1, "disagree": 0}}, "all methods": {"on_each_member's_sign": {"agree": 2, "disagree": 0}, "on_each_pair's_order": {"agree": 1, "disagree": 0}}, "r²SCAN+rVV10 against rev-vdW-DF2": {"on_each_member's_sign": {"agree": 2, "disagree": 0}, "on_each_pair's_order": {"agree": 1, "disagree": 0}, "mean_difference": 0.265, "mean_absolute_difference_as_percent_of_the_mean_size": 15.7, "mean_absolute_difference_in_changes_between_members_as_percent_of_their_mean_size": 30.0}, "optB88-vdW against rev-vdW-DF2": {"on_each_member's_sign": {"agree": 2, "disagree": 0}, "on_each_pair's_order": {"agree": 1, "disagree": 0}, "mean_difference": -0.04, "mean_absolute_difference_as_percent_of_the_mean_size": 3.6, "mean_absolute_difference_in_changes_between_members_as_percent_of_their_mean_size": 40.0}, "RPBE against rev-vdW-DF2": {"on_each_member's_sign": {"agree": 2, "disagree": 0}, "on_each_pair's_order": {"agree": 1, "disagree": 0}, "mean_difference": 0.235, "mean_absolute_difference_as_percent_of_the_mean_size": 13.9, "mean_absolute_difference_in_changes_between_members_as_percent_of_their_mean_size": 3.3}}}]}